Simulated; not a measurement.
{"formula": "BaF2", "space_group": "Fm-3m", "property": "infrared spectrum", "method": {"name": "r²SCAN, from the harmonic vibrations at Γ and the Born charges", "program": "dft", "known_error": "In our tests of r²SCAN on 200 measured infrared and Raman lines of 41 crystals, half of the frequencies were within 1.6% and nine in ten within 7%, soft ones worst, but no intensity was compared with a measurement."}, "notes": ["By symmetry, the optical modes are T2g, seen in Raman spectra alone; and T1u, seen in infrared spectra alone.", "The lines are at their harmonic, transverse frequencies. Stability away from Γ wasn't calculated. Intensities are areas, averaged over directions and for a mole of the formula as it's written. A relative one has the largest as 100, and is null where symmetry forbids the line. Only the main shares of the kinetic energy are given.", "The remaining notes are on the crystal's structure and ground state.", "The gap of a halide in r²SCAN is typically 25 to 35% too narrow, by our tests."], "structure": {"cell": {"a": 6.195}, "sites": [["Ba", "4a", 0, 0, 0], ["F", "8c", 0.25, 0.25, 0.25]], "relaxed_in": "r²SCAN", "starting_structure": "a measured one from the Crystallography Open Database"}, "values": {"infrared_active_lines": 1, "strongest_line_cm-1": 185, "its_intensity_km_per_mol": 655, "total_intensity_km_per_mol": 655, "highest_polar_longitudinal_frequency_cm-1": 340, "lines": [{"frequency_cm-1": 185, "symmetry": "T1u", "relative_intensity": 100, "raman_active": false, "kinetic_energy": "F 78%, Ba 22%"}, {"frequency_cm-1": 243, "symmetry": "T2g", "relative_intensity": null, "raman_active": true, "kinetic_energy": "F 100%"}]}, "measured": ["Measured: zone-centre LO phonon 326 cm⁻¹ (fluorite, 298 K).", "Measured: zone-centre LO phonon 319 cm⁻¹ (fluorite)."], "ground_state": {"method": "r²SCAN", "program": "dft", "energy_above_hull_meV_per_atom": 0, "magnetic_order": "none"}, "notes_on_the_results": {"notes": ["The Born charges, as means over directions and each element's atoms, are 2.58 for Ba and −1.29 for F. A flat surface's strongest phonon polariton, at which the permittivity is −1, lies at 302 cm⁻¹."]}, "run_times": {"this_property": ["r²SCAN DFPT Γ-point phonons, permittivity and Born charges with their ground state (3 atoms, 6×6×6 k-mesh): 10 s on 4 vCPUs (Intel Xeon)."]}}